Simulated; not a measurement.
{"formula": "BaSr3O4", "space_group": "Cmmm", "property": "point defect", "of": {"defect": "interstitial O"}, "method": {"name": "HSE06 supercell at one k-point, with the atoms held where r²SCAN left them after a search in PBEsol, and corrected for its size", "program": "VASP 6.6.1, with our DFT code for the band gap and the permittivities, and pydefect 0.10.1 for the correction"}, "notes": ["Charges from 0 to −2 were calculated, in a supercell of 48 atoms whose images lie 9.8 Å apart. There, at one mean-value k-point, away from Γ, VASP relaxed nine defect structures with PBEsol, and then, with r²SCAN, the best at each charge that the defect held. A relaxation stops, often at its first step in the second functional, once it is predicted to gain under 4 meV more in the first or 8 meV in the second, and that gain is counted. One that runs out of steps may have up to 50 meV left. The size correction (after Kumagai and Oba) uses a static permittivity of 23 to 25 by axis.", "Only its likeliest places were calculated, so a lower one may have been missed. Only the nearest neighbours are listed, so longer bonds may be left out.", "The remaining notes are on the crystal's structure and ground state.", "The gap in r²SCAN is typically 20 to 30% too narrow, by our tests."], "caution": "Some of these results are doubtful; see the notes after them.", "structure": {"cell": {"a": 7.45, "b": 10.521, "c": 3.715}, "sites": [["Ba", "2a", 0, 0, 0], ["Sr", "2b", 0.5, 0, 0], ["Sr", "4f", 0.25, 0.25, 0.5], ["O", "4h", 0.261, 0, 0.5], ["O", "4i", 0, 0.255, 0]], "relaxed_in": "r²SCAN", "starting_structure": "a calculated one from the Alexandria database"}, "values": {"host_band_gap_eV": 4.17, "stable_charges": [0, -2], "further_charges_may_be_stable": true, "transition_levels": [{"charges": "0/-2", "above_valence_band_eV": 2.67, "below_conduction_band_eV": 1.5}]}, "ground_state": {"method": "r²SCAN", "program": "our DFT code", "energy_above_hull_meV_per_atom": 26, "magnetic_order": "none"}, "notes_on_the_results": {"notes": ["VASP then ran HSE06 on three of the defect's structures and on the perfect cell, with the atoms held. Those are the states that were stable in r²SCAN or might become so, and the hybrid hasn't tested any other charge. The valence-band top is the perfect cell's highest level, moved by r²SCAN's step from its k-point to the true top, and the gap of 4.2 eV is HSE06's by our DFT code.", "As the Fermi level rises through the gap, the defect's charge goes from 0 to −2. (0/−2) lies 2.67 eV above the valence-band top and 1.50 eV below the conduction-band bottom. It takes more than one electron at once (negative U), and there the charge −1 lies 0.40 eV higher. No positive state was found to be stable in the gap.", "Counting from the valence-band top, the study from r²SCAN's energies, in the same gap, has (0/−2) at 2.58 eV.", "At a charge of −2, it has 2 Sr at 2.21 Å and 2 Ba at 2.38 Å. At a charge of 0, it has 1 O at 1.47 Å, and one O atom has moved 0.7 Å away from it.", "At a charge of 0, HSE06 leaves a force of 0.9 eV/Å, net of any in the perfect cell, on an atom, so that state might gain up to some tenths of an eV by relaxing.", "No run was made at a positive charge, since the search stops where PBEsol shows no level of the defect's own for more holes, so such a state isn't ruled out.", "HSE06 often makes so wide a gap too narrow, by a few tenths of an eV or, in the widest, by over 2 eV, so levels may lie further from one edge or both than is given, and one just inside the true gap may be missed.", "The remaining notes are on the crystal's structure and ground state.", "Learned potentials relaxed some other structures of this formula and put them higher, and DFT didn't calculate them, so one may still be lower."], "on_the_method": {"known_error": "This sort of defect wasn't checked systematically, but donors' levels deeper than 0.1 eV were 0.3 eV from measured ones on average, and anion vacancies' 0.5 eV."}}, "run_times": {"this_property": ["Our DFT code, r²SCAN single point (8 atoms, 54 k-points): 6 s on 4 vCPUs (AMD EPYC).", "Our DFT code, HSE06 single point with band energies (8 atoms, 45 k-points, bands at 3 k-points): 23 s on 16 vCPUs (AMD EPYC).", "Our DFT code, r²SCAN single point with band energies (8 atoms, 128 k-points, bands at 4 k-points): 5 s on 4 vCPUs (AMD EPYC).", "Our DFT code, r²SCAN DFPT Γ-point phonons, permittivity and Born charges with their ground state (8 atoms, 54 k-points, further k-points of its own for the field's response): 15 s on 16 vCPUs (AMD EPYC).", "pydefect, finite-size charge corrections, 8 runs: 2 to 3 s each on 4 vCPUs, summing to 17 s.", "Its runs, timed or not, include those on the perfect crystal, and the semilocal search for the defect's structures."]}}